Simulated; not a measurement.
{"material": "amorphous Ge₅₀Sb₁₄Si₆S₃₀", "nominal_atomic_percent": {"Ge": 50.0, "S": 30.0, "Sb": 14.0, "Si": 6.0}, "how_its_cells_were_made": "A learned potential (a NEP) cooled 6 melts of about 100 atoms (starting temperature 1200 K) at 0.7 K/ps, under 0.3 GPa, and another, PET-MAD, annealed them. VASP, in r²SCAN+rVV10 without spin, then relaxed each glass's atoms and volume at 0 K. The melts were cooled under a load, which was chosen to bring six trial glasses near their measured densities. So fast a quench leaves more disorder than a real glass has, and the composition may really crystallise or unmix.", "cell": "Number 1 of 6. One cell's values scatter about the glass's.", "atoms_in_the_cell": {"Ge": 50, "S": 30, "Sb": 14, "Si": 6}, "structure": {"method": "A learned potential's quench, last relaxed in r²SCAN+rVV10 by our DFT code.", "cubic_cell_side_angstrom": 13.501, "positions_angstrom": {"Ge": [[2.12, 9.12, 0.88], [8.48, 8.48, 6.0], [8.79, 4.35, 2.83], [9.33, 2.13, 3.82], [9.37, 2.48, 12.75], [10.05, 6.63, 6.13], [5.22, 13.35, 1.8], [10.29, 6.06, 3.74], [6.68, 5.43, 3.47], [2.09, 1.94, 8.95], [12.76, 3.35, 1.88], [7.88, 13.25, 7.27], [12.02, 9.28, 1.71], [5.1, 3.57, 3.16], [7.83, 10.84, 1.28], [13.32, 4.75, 13.49], [6.12, 11.91, 13.29], [7.74, 0.51, 12.18], [11.43, 2.72, 4.97], [1.0, 12.92, 6.06], [10.23, 0.33, 2.38], [2.2, 8.15, 11.9], [13.09, 10.82, 5.87], [13.2, 1.0, 4.72], [10.36, 7.54, 1.76], [10.45, 3.35, 7.1], [9.06, 4.57, 0.4], [10.44, 7.19, 11.5], [1.12, 2.27, 3.14], [12.38, 12.9, 3.03], [10.8, 3.19, 10.93], [11.15, 1.86, 0.8], [7.58, 1.39, 5.36], [5.45, 3.38, 0.7], [12.24, 10.49, 13.02], [8.29, 8.31, 11.86], [4.09, 10.13, 2.5], [12.68, 0.76, 12.81], [0.44, 13.04, 0.98], [11.08, 5.99, 0.01], [9.36, 10.57, 4.66], [8.21, 8.42, 0.89], [8.57, 10.99, 9.21], [11.02, 12.53, 12.09], [5.63, 1.2, 3.86], [2.7, 4.15, 3.4], [11.79, 10.64, 3.76], [10.24, 5.36, 9.94], [7.08, 7.43, 9.77], [8.26, 4.82, 6.84]], "S": [[5.11, 8.05, 8.84], [9.42, 12.45, 0.74], [8.48, 8.73, 8.42], [4.12, 8.79, 4.4], [0.94, 9.02, 5.81], [1.53, 3.1, 7.0], [8.75, 10.48, 11.45], [0.85, 13.44, 8.3], [4.37, 0.74, 8.12], [9.85, 12.3, 6.16], [6.35, 11.71, 6.35], [3.57, 6.33, 11.39], [2.26, 11.36, 3.48], [0.99, 11.06, 13.34], [3.79, 0.53, 5.05], [4.37, 4.54, 8.43], [3.19, 11.08, 6.99], [5.57, 11.45, 9.72], [6.7, 1.43, 0.76], [6.65, 3.15, 6.35], [12.15, 7.04, 6.85], [7.53, 11.25, 3.47], [0.38, 8.03, 1.85], [6.17, 1.54, 10.7], [1.98, 6.66, 8.13], [4.8, 10.04, 12.76], [2.81, 5.66, 5.13], [2.4, 9.75, 10.27], [0.3, 7.18, 11.16], [3.27, 13.01, 11.33]], "Sb": [[5.94, 7.16, 1.56], [12.64, 4.9, 4.01], [12.21, 5.01, 8.25], [10.01, 1.49, 9.02], [3.11, 3.06, 12.98], [6.72, 5.39, 12.95], [12.09, 13.04, 9.51], [12.22, 9.01, 10.75], [13.42, 2.93, 11.4], [2.67, 0.93, 1.41], [11.21, 10.84, 7.96], [6.47, 6.63, 5.82], [7.7, 4.84, 9.45], [2.28, 5.4, 0.99]], "Si": [[4.52, 12.7, 6.55], [2.65, 10.09, 5.14], [2.67, 4.88, 7.11], [4.95, 13.47, 10.06], [3.95, 10.97, 11.06], [3.77, 6.43, 9.27]]}}, "density": {"method": "The volume that VASP's r²SCAN+rVV10 gave after the learned potential's quench.", "known_error": "It was about 4% under the measured density in 32 chalcogenide glasses and films.", "g_per_cm3": 4.36}, "thermal_conductivity": {"method": "Calculated by the harmonic theory of Allen and Feldman, in r²SCAN+rVV10 without spin, by our plane-wave PAW DFT code. That relaxed the cell's atoms again at its volume, to 0.003 eV/Å, and found its force constants by perturbation theory, at 300 eV and Γ. They were interpolated to 4×4×4 wavevectors, with the long-ranged forces of the Born charges. A mode's diffusivity sums its couplings to the others by the heat flux, and we gave that sum's delta function a Gaussian's standard deviation of 0.56 meV, which is four spacings of the lower half of the modes. The modes have Bose–Einstein statistics, and the structure is frozen at every temperature. Anharmonicity, the long free paths of sound waves, any electrons' heat and a film's interfaces are left out.", "known_error": "It usually reads low, and it failed its check on changes. For about 35 chalcogenide glasses and films at room temperature, it gave a median of about 0.75 of the measured value, and 0.6 to 1.15 for eight in ten. Most bulk selenides read about 0.7, as did Ge₂Sb₂Te₅, the best-measured film, while one laboratory's films and two Te-rich glasses mostly read high. It followed the changes among bulk Ge–Ga–Se glasses, but among like tellurides it did worse than assuming none. Other temperatures are unchecked, and many such glasses soften or crystallise below 600 K.", "at_300_k_w_per_m_k": 0.231, "along_x_y_and_z_at_300_k_w_per_m_k": [0.208, 0.226, 0.258], "by_temperature_w_per_m_k": {"100 K": 0.197, "150 K": 0.216, "200 K": 0.224, "250 K": 0.228, "300 K": 0.231, "400 K": 0.233, "500 K": 0.234, "600 K": 0.235}}, "dielectric_response": {"method": "Perturbation theory in r²SCAN+rVV10 by our DFT code, on one shifted k-point, with the ions' part from the harmonic modes at Γ. One soft mode can dominate that part in a cell.", "known_error": "These weren't checked against measurements, and defect levels in a quenched cell's gap can inflate them. In 99 chalcogenide cells the electronic constant was a median 6% above that of a method in VASP, and the static one 9%. In this cell, the program warned that the k-points may be too few for this response.", "electronic_dielectric_constant": 15.6, "static_dielectric_constant": 22.0, "mean_born_charges_e": {"Ge": 0.97, "S": -2.17, "Sb": -0.15, "Si": 3.12}}, "run_times": ["r²SCAN+rVV10 relaxation, perturbation theory with a field and Allen–Feldman sums in our DFT code (100 atoms): 663 s on 16 vCPUs (AMD EPYC)."]}